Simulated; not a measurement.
{"series": "Ir through monolayer 1H-MoS₂ with two S vacancies, one in each face and as close as they can be, under biaxial tension", "what_changes": "the strain", "about": "These values are gathered from the members' own records, and the series may have further members that aren't given here. A pair of members is compared in the methods that have both. The methods disagree on it if two put it in opposite orders, each by more than any stated margin, and it's otherwise too close to tell if one is within that margin. Signs are counted likewise. A percentage is null where the mean size is within the margin. Agreement between methods doesn't show that they're right.", "quantities": [{"quantity": "the barrier for one neutral atom to pass through, from where it lands on the upper face (0 where it falls into the opening; a low one can hide a deep trap, as it leaves out the energy to get away), in eV", "methods_and_checks": ["Plane-wave PAW DFT in our DFT code, on a neutral, free-standing sheet. r²SCAN+rVV10 (in TaS₂ and NbS₂, rev-vdW-DF2) relaxed the minima and paths, which the learned potential PET-MAD-S 1.6 proposed, and the other functionals are single points at its structures. The barriers are unchecked, as we found no measured one for a metal's passage through a known opening. Against related measurements, mostly on supported sheets or bulk crystals, r²SCAN+rVV10 missed two of our marks. Taking a top under the free atom's energy plus 0.3 eV as passable, it gave 4 of 5 reported outcomes (3 of them inferred with DFT's help), but not the only one that was blocked, Au at bilayer silica. For K on graphene it gave a binding 46% (0.46 eV) stronger, and a height just over 7% lower, than those on graphite, against marks of 25% and 7%. It met our marks on 6 bond lengths in graphene's holes (1.2% off on average; 4 are EXAFS fits of N-doped carbon powders) and on adatoms' sites and magnetism (5 of 6 right, but not Co's site). The search can miss a lower path or minimum. A second one, with other random starts and twice the effort, moved 5 of 58 random cases' barriers by over 0.1 eV: one down by 0.4 eV (53%), and four up by 8 to 14%. Another learned potential led DFT to a barrier over 0.1 eV lower in 2 of 27 (by 4 to 5%), and to such a deeper minimum in 1 of 28 (by 7% of its binding). Cells about twice as large moved 10 barriers by 0.05 eV on average (1.5% of their mean, but 45% of the smallest), and their binding energies by up to 7%, though the cases that depend most on the k-mesh weren't among them. In 4 cases VASP, on the same structures, differed by up to 0.02 eV in the barrier (at most 8%) and up to 0.13 eV in the binding energy (29% of that one)."], "members": [{"member": "0%", "note": "In r²SCAN+rVV10 the opening holds the atom 2.1 eV more tightly than the perfect sheet does, so getting away costs more than passing.", "r²SCAN+rVV10": 1.8, "HSE06+rVV10": 1.75, "rev-vdW-DF2": 1.83, "RPBE": 2.16}, {"member": "2%", "note": "In r²SCAN+rVV10 the opening holds the atom 2.5 eV more tightly than the perfect sheet does, so getting away costs more than passing.", "r²SCAN+rVV10": 0.71, "HSE06+rVV10": 0.59, "rev-vdW-DF2": 0.75, "RPBE": 1.05}, {"member": "4%", "note": "In r²SCAN+rVV10 the opening holds the atom 3.6 eV more tightly than the perfect sheet does, so getting away costs more than passing.", "r²SCAN+rVV10": 0.47, "HSE06+rVV10": 0.55, "rev-vdW-DF2": 0.39, "RPBE": 0.53}, {"member": "6%", "note": "In r²SCAN+rVV10 the cell's moment is 1 μB at the upper landing and 3 at the top, so the barrier assumes that the spin changes freely on the way.", "r²SCAN+rVV10": 0.35, "HSE06+rVV10": 0.31, "rev-vdW-DF2": 0.27, "RPBE": 0.41}], "agreement": {"margin": 0.1, "all methods": {"on_each_member's_sign": {"agree": 4, "disagree": 0}, "on_each_pair's_order": {"agree": 5, "disagree": 0, "too_close_to_tell": 1}}, "HSE06+rVV10 against r²SCAN+rVV10": {"on_each_member's_sign": {"agree": 4, "disagree": 0}, "on_each_pair's_order": {"agree": 5, "disagree": 0, "too_close_to_tell": 1}, "mean_difference": -0.0325, "mean_absolute_difference_as_percent_of_the_mean_size": 8.7, "mean_absolute_difference_in_changes_between_members_as_percent_of_their_mean_size": 13.3}, "rev-vdW-DF2 against r²SCAN+rVV10": {"on_each_member's_sign": {"agree": 4, "disagree": 0}, "on_each_pair's_order": {"agree": 6, "disagree": 0}, "mean_difference": -0.0225, "mean_absolute_difference_as_percent_of_the_mean_size": 6.9, "mean_absolute_difference_in_changes_between_members_as_percent_of_their_mean_size": 10.2}, "RPBE against r²SCAN+rVV10": {"on_each_member's_sign": {"agree": 4, "disagree": 0}, "on_each_pair's_order": {"agree": 6, "disagree": 0}, "mean_difference": 0.205, "mean_absolute_difference_as_percent_of_the_mean_size": 24.6, "mean_absolute_difference_in_changes_between_members_as_percent_of_their_mean_size": 25.7}}}, {"quantity": "the atom's binding energy in the deepest minimum that was found at the opening with the sheet's atoms in their places, from the free atom (positive where it binds), in eV", "methods_and_checks": ["Plane-wave PAW DFT in our DFT code, on a neutral, free-standing sheet. r²SCAN+rVV10 (in TaS₂ and NbS₂, rev-vdW-DF2) relaxed the minima and paths, which the learned potential PET-MAD-S 1.6 proposed, and the other functionals are single points at its structures. The barriers are unchecked, as we found no measured one for a metal's passage through a known opening. Against related measurements, mostly on supported sheets or bulk crystals, r²SCAN+rVV10 missed two of our marks. Taking a top under the free atom's energy plus 0.3 eV as passable, it gave 4 of 5 reported outcomes (3 of them inferred with DFT's help), but not the only one that was blocked, Au at bilayer silica. For K on graphene it gave a binding 46% (0.46 eV) stronger, and a height just over 7% lower, than those on graphite, against marks of 25% and 7%. It met our marks on 6 bond lengths in graphene's holes (1.2% off on average; 4 are EXAFS fits of N-doped carbon powders) and on adatoms' sites and magnetism (5 of 6 right, but not Co's site). The search can miss a lower path or minimum. A second one, with other random starts and twice the effort, moved 5 of 58 random cases' barriers by over 0.1 eV: one down by 0.4 eV (53%), and four up by 8 to 14%. Another learned potential led DFT to a barrier over 0.1 eV lower in 2 of 27 (by 4 to 5%), and to such a deeper minimum in 1 of 28 (by 7% of its binding). Cells about twice as large moved 10 barriers by 0.05 eV on average (1.5% of their mean, but 45% of the smallest), and their binding energies by up to 7%, though the cases that depend most on the k-mesh weren't among them. In 4 cases VASP, on the same structures, differed by up to 0.02 eV in the barrier (at most 8%) and up to 0.13 eV in the binding energy (29% of that one)."], "members": [{"member": "0%", "r²SCAN+rVV10": 5.33, "HSE06+rVV10": 5.32, "rev-vdW-DF2": 5.59, "RPBE": 4.38}, {"member": "2%", "r²SCAN+rVV10": 5.78, "HSE06+rVV10": 5.73, "rev-vdW-DF2": 5.96, "RPBE": 4.75}, {"member": "4%", "r²SCAN+rVV10": 7.06, "HSE06+rVV10": 7.25, "rev-vdW-DF2": 7.01, "RPBE": 5.6}, {"member": "6%", "r²SCAN+rVV10": 8.3, "HSE06+rVV10": 8.51, "rev-vdW-DF2": 8.16, "RPBE": 6.76}], "agreement": {"margin": 0.1, "all methods": {"on_each_member's_sign": {"agree": 4, "disagree": 0}, "on_each_pair's_order": {"agree": 6, "disagree": 0}}, "HSE06+rVV10 against r²SCAN+rVV10": {"on_each_member's_sign": {"agree": 4, "disagree": 0}, "on_each_pair's_order": {"agree": 6, "disagree": 0}, "mean_difference": 0.085, "mean_absolute_difference_as_percent_of_the_mean_size": 1.7, "mean_absolute_difference_in_changes_between_members_as_percent_of_their_mean_size": 9.6}, "rev-vdW-DF2 against r²SCAN+rVV10": {"on_each_member's_sign": {"agree": 4, "disagree": 0}, "on_each_pair's_order": {"agree": 6, "disagree": 0}, "mean_difference": 0.0625, "mean_absolute_difference_as_percent_of_the_mean_size": 2.4, "mean_absolute_difference_in_changes_between_members_as_percent_of_their_mean_size": 14.0}, "RPBE against r²SCAN+rVV10": {"on_each_member's_sign": {"agree": 4, "disagree": 0}, "on_each_pair's_order": {"agree": 6, "disagree": 0}, "mean_difference": -1.25, "mean_absolute_difference_as_percent_of_the_mean_size": 18.8, "mean_absolute_difference_in_changes_between_members_as_percent_of_their_mean_size": 21.6}}}]}